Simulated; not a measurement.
{"material": "amorphous SiO₂/largely crystalline HfO₂ with an oxide layer of 75% Po and 25% In", "family": "dipole layers between amorphous silica and largely crystalline hafnia", "design": {"dopant": "Po", "codopant": "In", "share": 25}, "added_cations_1e14_per_cm2": {"In": 1.81, "Po": 5.44}, "method": "Learned potentials made this structure. NEP89 quenched the two films, and PET-MAD relaxed them, and then, with every mass set to 25 u, melted the middle of the stack at 5000 K, held it at 3200 K for 4.5 ps, cooled it to 1400 K in 9 ps and then to 100 K, and relaxed it. r²SCAN at 500 eV (PAW, Γ point, dipole correction) then relaxed it for up to 12 steps, towards 0.12 eV/Å. Atoms tagged 0 stayed where the potentials put them, and those tagged 2 moved as one body. The undoped stacks' and crystalline oxides' values were calculated beforehand in the DFT code, with the same PAW files. A threshold shift is the vacuum step of a blank, which is the same stack with a layer of HfO₂, less this stack's.", "check_against_measurements": "This method missed its check: for six elements, differences between mean shifts were 0.32 V off, where 0.25 was allowed and predicting no change gives 0.44. That supports a large change's direction, and not its size. The other quantities are unchecked. No measured shift was compared for In. No measured shift was compared for Po.", "limits": "There is no silicon channel, gate metal or fixed charge, and the layer was put at the interface by hand. The potentials have no explicit long-range electrostatics. PET-MAD's energies favour large dipoles more than r²SCAN's do, so it probably exaggerates differences between layers. The slab's free faces can set its gap. The melt's height is fixed by an assumed volume for each oxide, which the added thickness mostly repeats.", "note": "This is one small glass. Its step scatters from glass to glass by 0.6 to 1.2 V, depending on the layer, so only the mean of many is a prediction. A state's shares are as the DFT code divides it among the atoms, and another division would give other shares.", "zero_of_the_shifts": "The blank only adds HfO₂ to HfO₂, which should shift nothing, yet its vacuum step lies 0.26 ± 0.05 V from that of the stack with no layer, for an unknown cause. So the zero of these shifts is unsure by about that much, and those from the blank were mostly more negative than the measured ones.", "threshold_shift_of_all_cells_V": {"mean": -0.716, "standard_error": 0.068, "cells": 125, "mean_from_the_stack_with_no_layer": -0.455}, "r2SCAN": {"vacuum_step_hafnia_less_silica_eV": -0.325, "slab_gap_eV": 2.377, "highest_filled_state_shares": {"Si": 0.0, "O": 0.96, "Hf": 0.04, "In": 0.0, "Po": 0.0}, "lowest_empty_state_shares": {"Si": 0.04, "O": 0.5, "Hf": 0.0, "In": 0.0, "Po": 0.45}, "threshold_shift_V": -1.541, "largest_force_left_eV_per_angstrom": 0.457, "dopants": {"In": {"effective_coordination_number": 4.62, "oxygen_bond_angstrom": 2.145, "share_of_its_oxygens_on_Si": 0.33, "share_of_its_oxygens_on_Hf": 0.78}, "Po": {"effective_coordination_number": 3.59, "oxygen_bond_angstrom": 2.064, "share_of_its_oxygens_on_Si": 0.52, "share_of_its_oxygens_on_Hf": 0.52}}, "Si_O_Si_bridges": 39, "oxygens_on_one_Si": 18, "O_O_bonds": 0}, "structure_from_the_learned_potentials": {"cell_angstrom": [10.5, 10.5, 30.0], "elements": "Si O O O O Si O Si O O O O O O O O Si O O O O Si Si O Si Si Si Si O O O O O O O O O Si O O O Si Si O O O Si O Si Si Si Si O O Si O O O O O O O Si Si O O Si Si O Si O O O O O O O Hf O O O O O O Hf Hf Hf Hf Hf Hf Hf O O Hf Hf Hf Hf Hf Hf Hf Hf Hf Hf O O O O O Hf O O O Hf O O Hf O O O O O O O O O O O O O Hf O O Hf O O O O O Hf O O O O O In Po Po O O O Po O O O O O O Po In Po O O O O O O Po", "tags": "00000110011001011111111110001000100000011011111001110100100101001111111022111212111212111222212111111221221221112122111222122212221122221112211211111111111111111111111", "positions_angstrom": [[9.438, 1.567, 7.611], [3.667, 6.087, 7.77], [10.252, 8.343, 5.99], [7.912, 2.169, 7.764], [0.241, 3.894, 8.892], [1.864, 5.488, 11.903], [8.712, 2.376, 16.119], [0.986, 3.529, 7.519], [6.335, 0.138, 7.525], [2.673, 5.815, 17.266], [4.01, 1.935, 11.087], [3.45, 8.221, 9.294], [4.907, 9.695, 5.634], [1.436, 2.133, 10.976], [9.073, 8.654, 8.49], [2.851, 4.267, 11.5], [4.995, 4.22, 16.756], [6.475, 1.939, 11.942], [0.393, 5.182, 11.224], [3.868, 7.367, 14.085], [4.767, 0.143, 16.456], [8.425, 8.699, 12.425], [7.134, 0.865, 12.908], [2.461, 6.914, 11.536], [9.905, 4.854, 9.946], [6.342, 1.71, 7.881], [2.511, 9.424, 8.704], [1.383, 8.343, 6.194], [9.474, 9.482, 13.466], [2.467, 2.821, 7.641], [5.47, 8.047, 7.574], [5.261, 2.635, 7.064], [8.449, 4.359, 10.529], [9.355, 0.16, 6.83], [1.267, 4.969, 6.845], [10.402, 2.577, 6.755], [9.43, 6.233, 9.23], [3.481, 10.419, 6.045], [10.253, 1.352, 9.005], [1.76, 10.268, 9.854], [5.074, 6.317, 9.801], [2.72, 5.62, 6.524], [2.191, 1.239, 14.359], [5.314, 5.829, 16.533], [5.949, 1.579, 9.423], [7.307, 9.874, 12.204], [2.753, 2.676, 11.757], [7.583, 8.795, 6.245], [6.082, 9.27, 6.71], [5.521, 2.364, 10.727], [6.074, 10.378, 15.555], [8.818, 7.639, 9.685], [2.229, 6.995, 5.76], [10.194, 0.326, 11.406], [9.071, 9.065, 6.901], [2.196, 9.582, 5.475], [1.731, 8.463, 16.383], [1.453, 8.596, 7.8], [3.56, 4.339, 5.857], [7.261, 7.334, 9.933], [3.37, 10.364, 7.686], [9.293, 8.252, 11.13], [4.518, 7.212, 8.583], [3.714, 2.834, 6.544], [8.627, 1.432, 13.225], [6.254, 3.345, 16.22], [9.932, 0.529, 12.983], [7.825, 3.652, 16.476], [2.778, 2.38, 13.353], [0.666, 0.912, 10.254], [5.61, 3.922, 10.395], [3.457, 1.497, 5.614], [0.18, 9.687, 22.498], [3.684, 1.913, 22.706], [3.799, 0.159, 18.656], [3.246, 5.712, 19.884], [6.057, 8.874, 14.925], [7.183, 0.441, 24.087], [5.479, 3.233, 20.892], [7.179, 9.686, 22.5], [10.211, 10.408, 15.916], [0.248, 2.426, 17.985], [1.9, 3.162, 20.966], [5.431, 6.848, 24.518], [7.134, 4.116, 20.001], [3.682, 0.439, 24.086], [1.006, 1.784, 19.815], [7.547, 0.931, 20.687], [1.961, 6.905, 18.932], [1.931, 8.278, 22.983], [8.932, 3.031, 23.002], [8.93, 4.405, 24.472], [1.933, 1.591, 24.522], [4.947, 6.437, 18.527], [5.432, 8.278, 22.982], [0.222, 9.379, 20.277], [1.861, 3.606, 17.094], [0.02, 8.582, 15.255], [5.833, 0.403, 18.374], [3.667, 3.839, 20.241], [3.75, 9.649, 20.385], [7.181, 5.697, 24.097], [3.681, 5.698, 24.097], [0.646, 5.135, 18.488], [8.931, 6.846, 24.518], [5.43, 9.652, 24.45], [8.974, 8.456, 20.894], [1.929, 4.405, 24.471], [5.432, 3.029, 23.003], [9.648, 0.686, 20.283], [6.95, 1.965, 19.009], [3.64, 8.036, 18.667], [0.181, 5.697, 24.096], [2.687, 2.766, 18.736], [3.679, 4.437, 22.518], [0.182, 0.441, 24.086], [0.258, 6.456, 15.491], [6.608, 7.531, 18.224], [0.675, 1.087, 13.755], [0.18, 4.439, 22.516], [5.431, 4.406, 24.471], [7.182, 4.439, 22.516], [8.492, 5.929, 19.925], [0.182, 1.916, 22.707], [8.934, 9.65, 24.451], [1.93, 6.847, 24.516], [5.409, 0.456, 20.49], [3.682, 7.161, 22.701], [0.18, 7.16, 22.699], [8.932, 8.276, 22.983], [0.087, 7.761, 18.843], [8.481, 2.906, 20.874], [1.933, 3.03, 23.003], [8.932, 1.59, 24.524], [7.181, 7.16, 22.7], [7.183, 1.915, 22.708], [1.949, 0.285, 20.681], [1.206, 8.224, 13.652], [7.172, 7.783, 20.139], [5.434, 1.59, 24.525], [1.932, 9.652, 24.451], [6.042, 5.895, 20.141], [1.946, 8.237, 20.708], [3.677, 9.686, 22.498], [2.483, 6.63, 15.387], [7.001, 7.115, 15.146], [9.382, 6.076, 18.117], [3.633, 3.724, 16.112], [0.611, 3.776, 15.526], [7.172, 0.097, 16.724], [10.18, 4.919, 14.262], [5.001, 4.225, 18.425], [6.26, 0.811, 14.248], [2.941, 10.315, 14.235], [2.128, 1.587, 15.954], [7.993, 4.233, 18.017], [0.823, 10.428, 18.468], [2.964, 8.595, 12.778], [2.6, 10.285, 17.004], [6.619, 5.6, 10.92], [7.307, 9.814, 19.365], [8.647, 7.958, 15.885], [7.875, 7.353, 13.162], [1.653, 5.382, 13.54], [8.311, 4.927, 15.539], [5.356, 8.332, 20.866], [9.381, 0.886, 17.443]]}, "structure_after_r2SCAN": {"cell_angstrom": [10.5, 10.5, 30.0], "elements": "Si O O O O Si O Si O O O O O O O O Si O O O O Si Si O Si Si Si Si O O O O O O O O O Si O O O Si Si O O O Si O Si Si Si Si O O Si O O O O O O O Si Si O O Si Si O Si O O O O O O O Hf O O O O O O Hf Hf Hf Hf Hf Hf Hf O O Hf Hf Hf Hf Hf Hf Hf Hf Hf Hf O O O O O Hf O O O Hf O O Hf O O O O O O O O O O O O O Hf O O Hf O O O O O Hf O O O O O In Po Po O O O Po O O O O O O Po In Po O O O O O O Po", "tags": "00000110011001011111111110001000100000011011111001110100100101001111111022111212111212111222212111111221221221112122111222122212221122221112211211111111111111111111111", "positions_angstrom": [[9.438, 1.567, 7.611], [3.667, 6.087, 7.77], [10.252, 8.343, 5.99], [7.912, 2.169, 7.764], [0.241, 3.894, 8.892], [1.719, 5.351, 11.886], [8.624, 2.079, 16.062], [0.986, 3.529, 7.519], [6.335, 0.138, 7.525], [2.483, 5.458, 17.185], [3.911, 1.856, 11.051], [3.45, 8.221, 9.294], [4.907, 9.695, 5.634], [1.313, 2.038, 11.028], [9.073, 8.654, 8.49], [2.724, 4.154, 11.473], [4.875, 3.867, 16.612], [6.355, 1.691, 11.916], [0.22, 5.03, 11.275], [3.742, 7.152, 13.998], [4.649, 0.082, 16.415], [8.288, 8.467, 12.526], [7.035, 0.644, 12.881], [2.286, 6.77, 11.45], [9.823, 4.817, 9.91], [6.342, 1.71, 7.881], [2.511, 9.424, 8.704], [1.383, 8.343, 6.194], [9.368, 9.322, 13.464], [2.467, 2.821, 7.641], [5.47, 8.047, 7.574], [5.261, 2.635, 7.064], [8.314, 4.337, 10.383], [9.355, 0.16, 6.83], [1.267, 4.969, 6.845], [10.402, 2.577, 6.755], [9.43, 6.233, 9.23], [3.481, 10.419, 6.045], [10.253, 1.352, 9.005], [1.75, 10.241, 9.856], [5.002, 6.263, 9.814], [2.72, 5.62, 6.524], [2.107, 1.046, 14.276], [5.111, 5.487, 16.409], [5.904, 1.686, 9.404], [7.163, 9.628, 12.243], [2.656, 2.572, 11.756], [7.583, 8.795, 6.245], [6.082, 9.27, 6.71], [5.432, 2.312, 10.774], [5.942, 10.213, 15.533], [8.74, 7.606, 9.647], [2.229, 6.995, 5.76], [10.117, 0.133, 11.336], [9.071, 9.065, 6.901], [2.196, 9.582, 5.475], [1.723, 8.247, 16.227], [1.453, 8.596, 7.8], [3.56, 4.339, 5.857], [7.184, 7.244, 9.714], [3.37, 10.364, 7.686], [9.095, 8.06, 11.173], [4.518, 7.212, 8.583], [3.714, 2.834, 6.544], [8.532, 1.236, 13.139], [6.182, 3.063, 16.096], [9.841, 0.329, 12.918], [7.747, 3.365, 16.414], [2.688, 2.257, 13.345], [0.6, 0.823, 10.26], [5.517, 3.903, 10.737], [3.457, 1.497, 5.614], [0.17, 9.273, 22.405], [3.675, 1.499, 22.614], [3.751, -0.318, 18.594], [3.259, 5.25, 19.817], [5.916, 8.659, 15.046], [7.173, 0.027, 23.994], [5.483, 2.87, 20.784], [7.169, 9.272, 22.407], [10.219, 10.239, 15.842], [0.123, 2.089, 17.95], [1.89, 2.74, 20.876], [5.421, 6.433, 24.425], [7.171, 3.736, 19.973], [3.673, 0.025, 23.993], [0.928, 1.395, 19.754], [7.521, 0.529, 20.629], [1.916, 6.445, 18.976], [1.922, 7.864, 22.89], [8.922, 2.617, 22.91], [8.92, 3.991, 24.379], [1.923, 1.177, 24.429], [4.869, 6.005, 18.425], [5.422, 7.863, 22.89], [0.191, 8.99, 20.184], [1.77, 3.25, 17.034], [-0.019, 8.397, 15.205], [5.748, 0.112, 18.332], [3.641, 3.371, 20.14], [3.706, 9.21, 20.31], [7.171, 5.283, 24.004], [3.671, 5.284, 24.004], [0.614, 4.685, 18.599], [8.921, 6.432, 24.425], [5.42, 9.238, 24.357], [8.926, 8.081, 20.782], [1.92, 3.991, 24.378], [5.423, 2.615, 22.91], [9.576, 0.253, 20.198], [6.956, 1.612, 18.975], [3.575, 7.568, 18.599], [0.171, 5.283, 24.003], [2.618, 2.318, 18.624], [3.67, 4.023, 22.425], [0.172, 0.027, 23.993], [0.131, 6.272, 15.426], [6.594, 7.11, 17.913], [0.595, 0.914, 13.657], [0.171, 4.025, 22.423], [5.421, 3.992, 24.378], [7.172, 4.025, 22.424], [8.514, 5.588, 19.855], [0.172, 1.502, 22.614], [8.924, 9.236, 24.358], [1.92, 6.433, 24.423], [5.377, 0.09, 20.412], [3.672, 6.747, 22.608], [0.171, 6.746, 22.606], [8.922, 7.862, 22.89], [0.08, 7.368, 18.758], [8.512, 2.498, 20.795], [1.924, 2.616, 22.91], [8.923, 1.175, 24.432], [7.171, 6.746, 22.607], [7.174, 1.501, 22.615], [1.897, -0.12, 20.59], [1.073, 8.111, 13.504], [7.164, 7.445, 19.972], [5.425, 1.176, 24.432], [1.923, 9.238, 24.358], [6.072, 5.541, 19.938], [1.928, 7.822, 20.641], [3.667, 9.272, 22.405], [2.436, 6.357, 15.351], [6.972, 7.054, 15.579], [9.414, 5.671, 18.086], [3.512, 3.387, 15.976], [0.474, 3.605, 15.536], [7.067, -0.134, 16.693], [10.065, 4.744, 14.262], [4.864, 3.833, 18.278], [6.179, 0.614, 14.229], [2.89, 10.154, 14.092], [2.0, 1.338, 15.883], [7.914, 3.896, 17.966], [0.761, 10.089, 18.394], [2.852, 8.386, 12.725], [2.497, 10.054, 16.948], [6.591, 5.608, 10.872], [7.23, 9.42, 19.229], [8.685, 7.907, 16.099], [7.821, 7.172, 13.358], [1.536, 5.212, 13.522], [8.25, 4.671, 15.538], [5.358, 7.935, 20.737], [9.279, 0.602, 17.354]]}, "run_times": ["melt and quench of 2 cells with the learned potential PET-MAD, 64 runs (167 atoms): 2,156 to 4,934 s each on 4 vCPUs (AMD EPYC, Intel Xeon).", "r²SCAN relaxation, 125 runs (167 atoms): 555 to 2,486 s each on 16 vCPUs (AMD EPYC, Intel Xeon).", "HSE06 single point, 4 runs (167 atoms): 668 to 1,699 s each on 16 vCPUs (AMD EPYC, Intel Xeon)."]}